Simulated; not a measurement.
{"material": "Ge/Si₀.₂₅Ge₀.₇₅ on Si₀.₅Ge₀.₅(001)", "family": "junctions of silicon, germanium and tin", "design": {"substrate": "Si0.5Ge0.5", "face": "001", "first": "Ge", "second": "Si0.25Ge0.75"}, "junction": "Ge/Si₀.₂₅Ge₀.₇₅ on Si₀.₅Ge₀.₅(001)", "substrate": "Si0.5Ge0.5", "face": "001", "method": "VASP. Each layer is strained to the substrate's lattice and relaxed in r²SCAN+rVV10. Its band edges are HSE06's, plus the shift that spin–orbit coupling gives the valence edge in r²SCAN. A superlattice of the two, relaxed in r²SCAN, lines them up. An alloy's conduction edge is the centre of its lowest unfolded valley. Its valence edge comes from the centre of its cell's three top levels, split again by the standard three-band formula, with its parents' calculated splitting under this strain and the cell's own strength of spin–orbit coupling.", "check_against_measurements": {"summary": "Against 19 measured junctions on (001), the barrier for holes missed by 0.10 eV on average, which passed narrowly. Most were measured by only one laboratory each, 17 have pure silicon as one side, and only three differ in tin, by up to 10%. The four barriers for electrons all join silicon to alloys with at most 35% germanium, so those in germanium-rich or tin alloys are unchecked, as are junctions of germanium with its tin alloys, the (110) face and the gaps.", "properties": {"barrier for holes": {"bar": "met", "least_change_taken_as_resolved": "0.2 eV"}, "barrier for electrons": {"bar": "missed, with only four measured junctions against the six needed, though those were 0.05 eV off on average", "least_change_taken_as_resolved": "0.2 eV"}}}, "limits": "The atoms are at rest and the interfaces abrupt. Each layer is taken as coherent and uniform, whether or not it could be grown so. This method's gaps are mostly too small, by up to about 0.3 eV in cubic III–V compounds, 0.5 in cubic II–VI ones and 0.9 in ZnO, so it can close a narrow gap that is really open. Against the centre of the top levels in cells of 256 atoms, in r²SCAN without spin–orbit coupling, an alloy's valence edge was mostly within 0.04 eV, but up to 0.12 too low in alloys of very unlike anions, whose highest, partly localised level lay up to 0.18 above it. The small cell also mixes the valleys, so the conduction edge can lie 0.3 eV above the cell's lowest level, and is then uncertain by about 0.1.", "definition": "A barrier is the step in energy that a carrier meets in passing from the first layer into the second, as the mean of the superlattice's two interfaces. For electrons it is the second layer's conduction edge less the first's, and for holes the first layer's valence edge less the second's.", "barriers_eV": {"HSE06": {"electrons": -0.09, "holes": 0.239}, "HSE06 with spin–orbit coupling": {"electrons": -0.09, "holes": 0.257}}, "alignment_as_calculated": "of type II, with electrons in the second layer and holes in the first, whose edges lie 0.59 eV apart, though its smaller barrier is near enough to zero for the method's error to change the type", "first_layer": {"material": "Ge", "cell": "four atoms", "unstrained_a_by_Vegards_law_A": 5.65, "mean_strain_in_plane_percent": -1.93, "strain_along_growth_axis_percent": 1.45, "mean_tensile_stress_in_plane_GPa": -3.0, "mean_bond_lengths_A": {"Ge–Ge": 2.427}, "band_gap_eV": {"HSE06": 0.778, "HSE06 with spin–orbit coupling": 0.681}, "HSE06_valleys_above_conduction_edge_eV": {"L": [0.0, 0.0, 0.0, 0.0], "Δ": [0.03, 0.03, 0.36], "X": [0.25, 0.25, 0.54], "Γ": [0.27]}, "r2SCAN_splitting_of_top_two_valence_bands_eV": 0.123, "structure_before_relaxing": {"cell_A": [[3.918, 0.0, 0.0], [0.0, 3.918, 0.0], [0.0, 0.0, 5.754]], "symbols": ["Ge", "Ge", "Ge", "Ge"], "positions_A": [[0.0, 0.0, 0.719], [1.959, 0.0, 2.158], [1.959, 1.959, 3.597], [0.0, 1.959, 5.035]]}, "structure_after_relaxing": {"cell_A": [[3.918, 0.0, 0.0], [0.0, 3.918, 0.0], [0.0, 0.0, 5.732]], "symbols": ["Ge", "Ge", "Ge", "Ge"], "positions_A": [[0.0, -0.0, 0.716], [1.959, 0.0, 2.149], [1.959, 1.959, 3.582], [-0.0, 1.959, 5.015]]}}, "second_layer": {"material": "Si0.25Ge0.75", "cell": "one special quasirandom structure of 32 atoms", "unstrained_a_by_Vegards_law_A": 5.596, "mean_strain_in_plane_percent": -0.98, "strain_along_growth_axis_percent": 0.53, "mean_tensile_stress_in_plane_GPa": -1.3, "mean_bond_lengths_A": {"Ge–Ge": 2.431, "Si–Ge": 2.393, "Si–Si": 2.357}, "band_gap_eV": {"HSE06": 0.927, "HSE06 with spin–orbit coupling": 0.848}, "HSE06_valleys_above_conduction_edge_eV": {"Δ": [0.0, 0.0, 0.12], "X": [0.14, 0.12, 0.19], "L": [0.18, 0.19, 0.17, 0.2], "Γ": [0.85]}, "splitting_of_top_two_valence_bands_from_its_parents_under_this_strain_eV": 0.075, "small_cells_own_highest_level_above_the_valence_edge_eV": -0.003, "structure_before_relaxing": {"cell_A": [[7.836, 0.0, 0.0], [0.0, 7.836, 0.0], [0.0, 0.0, 11.296]], "symbols": ["Ge", "Ge", "Ge", "Ge", "Si", "Ge", "Ge", "Ge", "Ge", "Ge", "Ge", "Ge", "Si", "Si", "Ge", "Ge", "Ge", "Ge", "Ge", "Si", "Ge", "Ge", "Ge", "Ge", "Ge", "Ge", "Si", "Ge", "Si", "Ge", "Si", "Si"], "positions_A": [[0.0, 0.0, 0.706], [1.959, 0.0, 2.118], [1.959, 1.959, 3.53], [0.0, 1.959, 4.942], [0.0, 0.0, 6.354], [1.959, 0.0, 7.766], [1.959, 1.959, 9.178], [0.0, 1.959, 10.59], [0.0, 3.918, 0.706], [1.959, 3.918, 2.118], [1.959, 5.877, 3.53], [0.0, 5.877, 4.942], [0.0, 3.918, 6.354], [1.959, 3.918, 7.766], [1.959, 5.877, 9.178], [0.0, 5.877, 10.59], [3.918, 0.0, 0.706], [5.877, 0.0, 2.118], [5.877, 1.959, 3.53], [3.918, 1.959, 4.942], [3.918, 0.0, 6.354], [5.877, 0.0, 7.766], [5.877, 1.959, 9.178], [3.918, 1.959, 10.59], [3.918, 3.918, 0.706], [5.877, 3.918, 2.118], [5.877, 5.877, 3.53], [3.918, 5.877, 4.942], [3.918, 3.918, 6.354], [5.877, 3.918, 7.766], [5.877, 5.877, 9.178], [3.918, 5.877, 10.59]]}, "structure_after_relaxing": {"cell_A": [[7.836, 0.0, 0.0], [0.0, 7.836, 0.0], [0.0, 0.0, 11.252]], "symbols": ["Ge", "Ge", "Ge", "Ge", "Si", "Ge", "Ge", "Ge", "Ge", "Ge", "Ge", "Ge", "Si", "Si", "Ge", "Ge", "Ge", "Ge", "Ge", "Si", "Ge", "Ge", "Ge", "Ge", "Ge", "Ge", "Si", "Ge", "Si", "Ge", "Si", "Si"], "positions_A": [[-0.004, -0.004, 0.704], [1.969, -0.003, 2.115], [1.986, 1.963, 3.552], [-0.0, 1.963, 4.981], [-0.008, -0.012, 6.335], [1.94, -0.006, 7.707], [1.956, 1.989, 9.099], [0.0, 1.967, 10.542], [-0.008, 3.923, 0.709], [1.964, 3.922, 2.11], [1.954, 5.874, 3.535], [-0.024, 5.872, 4.952], [0.017, 3.93, 6.356], [1.965, 3.924, 7.686], [1.986, 5.846, 9.117], [-0.023, 5.87, 10.513], [3.924, -0.035, 0.674], [5.869, -0.026, 2.146], [5.851, 1.967, 3.558], [3.919, 1.989, 4.957], [3.925, 0.019, 6.307], [5.895, -0.029, 7.736], [5.881, 1.963, 9.122], [3.918, 1.963, 10.536], [3.928, 3.953, 0.68], [5.874, 3.945, 2.14], [5.88, 5.87, 3.541], [3.94, 5.846, 4.928], [3.9, 3.901, 6.33], [5.87, 3.945, 7.713], [5.852, 5.871, 9.138], [3.94, 5.873, 10.507]]}}, "superlattice_before_relaxing": {"cell_A": [[7.836, 0.0, 0.0], [0.0, 7.836, 0.0], [0.0, 0.0, 34.073]], "symbols": ["Ge", "Ge", "Ge", "Ge", "Ge", "Ge", "Ge", "Ge", "Ge", "Ge", "Ge", "Ge", "Ge", "Ge", "Ge", "Ge", "Ge", "Ge", "Ge", "Ge", "Ge", "Ge", "Ge", "Ge", "Ge", "Ge", "Ge", "Ge", "Ge", "Ge", "Ge", "Ge", "Ge", "Ge", "Ge", "Ge", "Ge", "Ge", "Ge", "Ge", "Ge", "Ge", "Ge", "Ge", "Ge", "Ge", "Ge", "Ge", "Ge", "Ge", "Ge", "Ge", "Si", "Ge", "Ge", "Ge", "Ge", "Ge", "Ge", "Ge", "Si", "Si", "Ge", "Ge", "Ge", "Ge", "Ge", "Si", "Ge", "Ge", "Ge", "Ge", "Ge", "Ge", "Si", "Ge", "Si", "Ge", "Si", "Si", "Ge", "Ge", "Ge", "Ge", "Ge", "Ge", "Ge", "Ge", "Ge", "Ge", "Ge", "Si", "Ge", "Ge", "Si", "Ge"], "positions_A": [[0.0, 0.0, 0.716], [1.959, 0.0, 2.149], [1.959, 1.959, 3.582], [0.0, 1.959, 5.015], [0.0, 0.0, 6.448], [1.959, 0.0, 7.881], [1.959, 1.959, 9.314], [0.0, 1.959, 10.747], [0.0, 0.0, 12.18], [1.959, 0.0, 13.613], [1.959, 1.959, 15.046], [0.0, 1.959, 16.479], [0.0, 3.918, 0.716], [1.959, 3.918, 2.149], [1.959, 5.877, 3.582], [0.0, 5.877, 5.015], [0.0, 3.918, 6.448], [1.959, 3.918, 7.881], [1.959, 5.877, 9.314], [0.0, 5.877, 10.747], [0.0, 3.918, 12.18], [1.959, 3.918, 13.613], [1.959, 5.877, 15.046], [0.0, 5.877, 16.479], [3.918, 0.0, 0.716], [5.877, 0.0, 2.149], [5.877, 1.959, 3.582], [3.918, 1.959, 5.015], [3.918, 0.0, 6.448], [5.877, 0.0, 7.881], [5.877, 1.959, 9.314], [3.918, 1.959, 10.747], [3.918, 0.0, 12.18], [5.877, 0.0, 13.613], [5.877, 1.959, 15.046], [3.918, 1.959, 16.479], [3.918, 3.918, 0.716], [5.877, 3.918, 2.149], [5.877, 5.877, 3.582], [3.918, 5.877, 5.015], [3.918, 3.918, 6.448], [5.877, 3.918, 7.881], [5.877, 5.877, 9.314], [3.918, 5.877, 10.747], [3.918, 3.918, 12.18], [5.877, 3.918, 13.613], [5.877, 5.877, 15.046], [3.918, 5.877, 16.479], [7.832, 7.832, 17.9], [1.969, 7.833, 19.311], [1.986, 1.963, 20.748], [7.836, 1.963, 22.177], [7.828, 7.824, 23.531], [1.94, 7.83, 24.903], [1.956, 1.989, 26.295], [0.0, 1.967, 27.738], [7.828, 3.923, 17.905], [1.964, 3.922, 19.306], [1.954, 5.874, 20.731], [7.812, 5.872, 22.148], [0.017, 3.93, 23.552], [1.965, 3.924, 24.882], [1.986, 5.846, 26.313], [7.813, 5.87, 27.709], [3.924, 7.801, 17.87], [5.869, 7.81, 19.341], [5.851, 1.967, 20.754], [3.919, 1.989, 22.153], [3.925, 0.019, 23.503], [5.895, 7.808, 24.932], [5.881, 1.963, 26.318], [3.918, 1.963, 27.732], [3.928, 3.953, 17.876], [5.874, 3.945, 19.336], [5.88, 5.87, 20.737], [3.94, 5.846, 22.124], [3.9, 3.901, 23.526], [5.87, 3.945, 24.909], [5.852, 5.871, 26.334], [3.94, 5.873, 27.703], [7.832, 7.832, 29.152], [1.969, 7.833, 30.563], [1.986, 1.963, 32.0], [7.836, 1.963, 33.428], [7.828, 3.923, 29.157], [1.964, 3.922, 30.558], [1.954, 5.874, 31.982], [7.812, 5.872, 33.4], [3.924, 7.801, 29.122], [5.869, 7.81, 30.593], [5.851, 1.967, 32.006], [3.919, 1.989, 33.404], [3.928, 3.953, 29.128], [5.874, 3.945, 30.588], [5.88, 5.87, 31.989], [3.94, 5.846, 33.376]]}, "superlattice_after_relaxing": {"cell_A": [[7.836, 0.0, 0.0], [0.0, 7.836, 0.0], [0.0, 0.0, 34.073]], "symbols": ["Ge", "Ge", "Ge", "Ge", "Ge", "Ge", "Ge", "Ge", "Ge", "Ge", "Ge", "Ge", "Ge", "Ge", "Ge", "Ge", "Ge", "Ge", "Ge", "Ge", "Ge", "Ge", "Ge", "Ge", "Ge", "Ge", "Ge", "Ge", "Ge", "Ge", "Ge", "Ge", "Ge", "Ge", "Ge", "Ge", "Ge", "Ge", "Ge", "Ge", "Ge", "Ge", "Ge", "Ge", "Ge", "Ge", "Ge", "Ge", "Ge", "Ge", "Ge", "Ge", "Si", "Ge", "Ge", "Ge", "Ge", "Ge", "Ge", "Ge", "Si", "Si", "Ge", "Ge", "Ge", "Ge", "Ge", "Si", "Ge", "Ge", "Ge", "Ge", "Ge", "Ge", "Si", "Ge", "Si", "Ge", "Si", "Si", "Ge", "Ge", "Ge", "Ge", "Ge", "Ge", "Ge", "Ge", "Ge", "Ge", "Ge", "Si", "Ge", "Ge", "Si", "Ge"], "positions_A": [[-0.004, -0.002, 0.738], [1.966, -0.001, 2.155], [1.96, 1.958, 3.588], [0.002, 1.96, 5.022], [0.001, -0.001, 6.45], [1.959, -0.0, 7.883], [1.959, 1.959, 9.314], [0.001, 1.959, 10.746], [0.001, -0.0, 12.177], [1.959, 0.002, 13.609], [1.959, 1.958, 15.047], [-0.007, 1.956, 16.472], [-0.004, 3.92, 0.736], [1.964, 3.919, 2.157], [1.963, 5.878, 3.589], [0.0, 5.876, 5.017], [0.001, 3.919, 6.451], [1.959, 3.918, 7.883], [1.959, 5.877, 9.314], [0.001, 5.877, 10.746], [0.001, 3.918, 12.177], [1.958, 3.916, 13.611], [1.955, 5.879, 15.038], [-0.001, 5.88, 16.477], [3.922, 0.021, 0.716], [5.871, 0.005, 2.163], [5.876, 1.958, 3.597], [3.917, 1.959, 5.023], [3.917, -0.0, 6.453], [5.878, -0.0, 7.882], [5.877, 1.959, 9.315], [3.918, 1.959, 10.746], [3.918, -0.0, 12.177], [5.878, 0.001, 13.605], [5.877, 1.958, 15.035], [3.925, 1.958, 16.474], [3.922, 3.895, 0.717], [5.873, 3.913, 2.165], [5.874, 5.878, 3.589], [3.918, 5.877, 5.023], [3.917, 3.918, 6.453], [5.878, 3.918, 7.883], [5.877, 5.877, 9.315], [3.917, 5.877, 10.746], [3.918, 3.918, 12.178], [5.878, 3.918, 13.607], [5.881, 5.878, 15.035], [3.919, 5.878, 16.464], [7.829, 7.84, 17.915], [1.963, 7.845, 19.329], [1.981, 1.965, 20.769], [7.834, 1.964, 22.192], [7.827, 7.822, 23.536], [1.94, 7.829, 24.903], [1.955, 1.991, 26.292], [0.001, 1.969, 27.735], [7.83, 3.915, 17.9], [1.957, 3.911, 19.318], [1.952, 5.873, 20.733], [7.812, 5.871, 22.153], [0.016, 3.932, 23.558], [1.965, 3.924, 24.882], [1.986, 5.845, 26.31], [7.813, 5.868, 27.704], [3.926, 7.833, 17.904], [5.873, 7.815, 19.362], [5.855, 1.97, 20.769], [3.92, 1.991, 22.161], [3.926, 0.018, 23.504], [5.895, 7.807, 24.933], [5.881, 1.964, 26.316], [3.918, 1.964, 27.725], [3.924, 3.922, 17.9], [5.88, 3.94, 19.342], [5.882, 5.867, 20.742], [3.94, 5.845, 22.125], [3.9, 3.903, 23.529], [5.869, 3.946, 24.909], [5.852, 5.871, 26.332], [3.94, 5.872, 27.695], [7.834, 7.83, 29.142], [1.971, 7.831, 30.548], [1.997, 1.959, 31.979], [7.837, 1.958, 33.38], [7.828, 3.925, 29.156], [1.97, 3.925, 30.551], [1.96, 5.879, 31.975], [7.807, 5.879, 33.373], [3.922, 7.799, 29.106], [5.867, 7.81, 30.571], [5.841, 1.957, 31.986], [3.918, 1.959, 33.395], [3.928, 3.955, 29.118], [5.868, 3.946, 30.582], [5.875, 5.88, 31.972], [3.946, 5.876, 33.373]]}, "run_times": ["r²SCAN+rVV10 relaxation of a strained layer in VASP, 2 runs (4 to 32 atoms): 169 to 1,625 s each on 16 vCPUs (AMD EPYC, Intel Xeon).", "r²SCAN and HSE06 levels of a strained layer in VASP, 2 runs (4 to 32 atoms): 235 to 2,320 s each on 16 vCPUs (AMD EPYC).", "r²SCAN levels of a strained layer, without and with spin–orbit coupling, in VASP, 2 runs (4 to 32 atoms): 37 to 577 s each on 16 vCPUs (AMD EPYC).", "r²SCAN relaxation of the superlattice in VASP (96 atoms): 820 s on 60 vCPUs (AMD EPYC)."]}